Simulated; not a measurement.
{"formula": "Tl2AgGaF6", "space_group": "Fm-3m", "property": "orbital make-up of the electronic states", "method": {"name": "r²SCAN, with Löwdin's projections of the states", "program": "our DFT code", "known_error": "In our tests on 61 crystals, our DFT code and VASP agreed within 0.05 eV on a centre and 1 point on a share nine times in ten, but another choice of orbitals often changes a share by 10 to 60% of itself, and typically moves a centre by 0.1 eV, or by 0.3 for an early metal's d and 0.7 for a metal's p."}, "notes": ["Our DFT code projects the states on free atoms' orbitals, made orthogonal by Löwdin's method, and our own script averages over energy, so counts and shares are approximate.", "A shell's centre is the mean energy of the middle 80% of its filled states, over all its element's atoms, and its marks are the means around their 10% and 90% points. Its count includes its share of the bonds, so a formally empty shell has one too.", "What a shell has below the lowest energy that is counted, as in the 2s bands of N, O and F, is left out, so its count can be short.", "Energies are from the valence-band top, and states are counted down to −12 eV, or −17 for Tl 6s and Ga 4s. A shell may have gaps between its marks, so its centre is a mean and needn't be a level. Weight in a distant band can pull a mark far out, and the centre too.", "The shares of the highest filled and the lowest empty state are means over any states that are degenerate with them. Those within 0.3 eV can differ, since a flatter band nearby can outweigh that state.", "The rest of the states lies in shells that aren't named, such as most elements' outer s, or in no orbital, as between the atoms. Most metals' empty p shells aren't projected on, so their neighbours' counts and shares take in part of that weight.", "These states are calculated without spin–orbit coupling, which would split Tl 6p.", "The remaining notes are on the crystal's structure and ground state.", "r²SCAN puts Cu's and Ag's filled d levels too high, so such a compound's gap is typically 1 to 2 eV too narrow, and can close.", "With spin–orbit coupling a gap in r²SCAN is usually too narrow, so it needn't be nearer the real one than the gap without."], "structure": {"cell": {"a": 8.601}, "sites": [["Tl", "8c", 0.25, 0.25, 0.25], ["Ag", "4a", 0, 0, 0], ["Ga", "4b", 0.5, 0.5, 0.5], ["F", "24e", 0.2796, 0, 0]], "relaxed_in": "r²SCAN", "starting_structure": "a calculated one from the Alexandria database"}, "values": {"filled_shells": {"Tl 6s": {"electrons_per_atom": 1.9, "centre_eV": -3.02, "lower_mark_eV": -5.3, "upper_mark_eV": -1.6}, "Tl 6p": {"electrons_per_atom": 0.4, "centre_eV": -4.03, "lower_mark_eV": -5.1, "upper_mark_eV": -2.8}, "Ag 4d": {"electrons_per_atom": 9.9, "centre_eV": -0.8, "lower_mark_eV": -2.6, "upper_mark_eV": -0.1}, "Ga 4s": {"electrons_per_atom": 0.4, "centre_eV": -7.13, "lower_mark_eV": -7.2, "upper_mark_eV": -5.5}, "Ga 4p": {"electrons_per_atom": 0.6, "centre_eV": -5.35, "lower_mark_eV": -5.6, "upper_mark_eV": -3.9}, "F 2p": {"electrons_per_atom": 5.6, "centre_eV": -3.78, "lower_mark_eV": -5.6, "upper_mark_eV": -2.4}}, "shares_within_0.3_eV_of_the_valence_band_top_percent": {"Ag 4d": 81, "F 2p": 17, "the rest": 1}, "shares_within_0.3_eV_of_the_conduction_band_bottom_percent": {"Tl 6p": 66, "F 2p": 10, "Ag 4d": 1, "Tl 6s": 1, "Ga 4s": 1, "the rest": 22}, "shares_of_the_highest_filled_state_percent": {"Ag 4d": 77, "F 2p": 22, "the rest": 1}, "shares_of_the_lowest_empty_state_percent": {"Tl 6p": 68, "F 2p": 9, "Ag 4d": 1, "the rest": 21}}, "ground_state": {"method": "r²SCAN", "program": "our DFT code", "energy_above_hull_meV_per_atom": 0, "magnetic_order": "none"}, "run_times": {"this_property": ["Our DFT code, r²SCAN single point with density of states (10 atoms, 5×5×5 k-mesh, 11×11×11 k-mesh for the density of states): 6 s on 16 vCPUs (Intel Xeon)."]}}